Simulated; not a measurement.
{"series": "NbBr5* → NbBr4* + Br* on NbSi₂(10-12)", "what_changes": "the layer that covers the face", "about": "These values are gathered from the members' own records, and the series may have further members that aren't given here. A pair of members is compared in the methods that have both. The methods disagree on it if two put it in opposite orders, each by more than any stated margin, and it's otherwise too close to tell if one is within that margin. Signs are counted likewise. A percentage is null where the mean size is within the margin. Agreement between methods doesn't show that they're right.", "quantities": [{"quantity": "the top above the free molecule, in eV", "methods_and_checks": ["Plane-wave PAW DFT. rev-vdW-DF2 made the structures and vibrations, from starts that learned potentials proposed, and r²SCAN+rVV10, optB88-vdW and RPBE are single points on those structures. optB88-vdW is close kin to rev-vdW-DF2, so their agreement shows little. RPBE has no dispersion, so it binds large fragments too weakly, to the slab and to each other. A star marks what is adsorbed. Energies are electronic, with no zero-point energy unless they say so. PET-MAD ran with D3 dispersion. A covered cell keeps its whole layer, and no barrier to getting through that is counted. Against 15 barriers of small molecules on Ru, Rh, Ir and NiAl, derived from measurements (three are those of functionals that match molecular beams, one of them RPBE), the mean absolute error was 0.41 eV (46% of the mean size) in rev-vdW-DF2, 0.50 (55%) in r²SCAN+rVV10, 0.35 (39%) in optB88-vdW and 0.16 (18%) in RPBE. On average rev-vdW-DF2 put the 7 from the gas 0.56 eV (77%) too low, the 5 splittings on the surface 0.29 eV (31%) too low and the 3 recombinations 0.28 eV (22%) too high. In rev-vdW-DF2, 29 differences between them of over 0.2 eV (0.87 on average) were 58% off, and 86% had the right sign. So rev-vdW-DF2 missed our pass mark (0.2 eV and 25%, with differences under 50% off and 85% right in sign). RPBE met it. Trends between faces are barely tested. No measured case had a halogen, a precursor or a large ligand, or was on Mo or a silicide. That check is of clean faces. Among spectators only two values were checked, water's binding among O on Ru and CO's barrier to burning among O on Rh (with 0.44 of a layer, against the measured 0.5), and the mean absolute error was 0.18 eV (20% of the mean size) in rev-vdW-DF2, 0.33 (37%) in r²SCAN+rVV10, 0.18 (21%) in optB88-vdW and 0.27 (30%) in RPBE. These are too few for a pass."], "members": [{"member": "none", "rev-vdW-DF2": -2.76, "r²SCAN+rVV10": -2.86, "optB88-vdW": -2.61, "RPBE": -0.96}, {"member": "N(CH3)2*, 5 in the cell, or 3.3 a nm²", "note": "Its own record lists doubts.", "rev-vdW-DF2": -2.38, "r²SCAN+rVV10": -2.6, "optB88-vdW": -2.41, "RPBE": 0.63}, {"member": "I*, 8 in the cell, or 5.2 a nm²", "note": "Its own record lists doubts. ", "r²SCAN+rVV10": 0.3, "optB88-vdW": 0.51, "RPBE": 3.18}, {"member": "Br*, 10 in the cell, or 6.5 a nm²", "note": "On the lowest proposed path DFT found no saddle, and its start relaxed straight to the products. Its own record lists doubts.", "r²SCAN+rVV10": -0.15, "optB88-vdW": -0.28, "RPBE": 1.13}, {"member": "CH3*, 10 in the cell, or 6.5 a nm²", "note": "On the lowest proposed path DFT couldn't converge this step's saddle, so the barrier is only an estimate, which may be too high or too low. Its own record lists doubts. ", "r²SCAN+rVV10": -0.29, "optB88-vdW": -0.09, "RPBE": 3.02}, {"member": "Cl*, 12 in the cell, or 7.8 a nm²", "note": "Its own record lists doubts. ", "r²SCAN+rVV10": -0.2, "optB88-vdW": -0.09, "RPBE": 1.84}, {"member": "H*, 15 in the cell, or 9.8 a nm²", "note": "Its own record lists doubts. ", "rev-vdW-DF2": -1.4, "r²SCAN+rVV10": -1.38, "optB88-vdW": -1.26, "RPBE": 0.54}, {"member": "Si*, 21 in the cell, or 13.7 a nm²", "note": "Its own record lists doubts. ", "rev-vdW-DF2": -1.33, "r²SCAN+rVV10": -1.59, "optB88-vdW": -1.49, "RPBE": 0.25}, {"member": "Nb*, 26 in the cell, or 16.9 a nm²", "note": "On the lowest proposed path DFT couldn't converge this step's saddle, so the barrier is only an estimate, which may be too high or too low. Its own record lists doubts.", "r²SCAN+rVV10": -7.41, "optB88-vdW": -6.66, "RPBE": -4.96}]}]}